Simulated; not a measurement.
{"material": "amorphous Al₄₂La₄₀Si₁₈ oxide", "family": "silicate, aluminate and oxynitride glasses", "design": {"Al": 42, "Mg": 0, "Sr": 0, "La": 40, "Y": 0, "Sc": 0, "Ta": 0, "Ti": 0, "nitrogen": 0}, "nominal_atomic_percent": {"Al": 16.22, "La": 15.44, "Si": 6.95, "O": 61.39}, "method": "A learned potential (a NEP fitted to r²SCAN) cooled 16 melts of about 400 atoms from 3380 K at 7 K/ps in LAMMPS. Anions were kept from pairing in the melts, and any percentage of N in the name is of the anions. The densities and neighbours are the potential's, at 300 K, over the 16 that stayed amorphous. The mean coordination counts the anions around a cation, which lie within 2.4 Å of Al, 3.2 Å of La and 2.1 Å of Si. The neighbours are counted in the same way. The rest are means over small cells, which the potential quenched faster. r²SCAN in the DFT code relaxed the atoms without spin, in a cell whose volume the potential had set, and HSE06 was run on the result. A gap lies between a cell's highest filled and lowest empty levels at Γ, so tail and defect states count. The formation energy is from the elements' crystals and O₂ and N₂ molecules, with no correction. The quench is many orders of magnitude faster than any real melt's, and the glass has no hydrogen or pores, so a deposited film may be denser or lighter. This composition may crystallise or unmix when it is really melted.", "check_against_measurements": {"summary": "This method's density was compared with 56 measurements on bulk silicate, aluminate and oxynitride glasses, of which 23 were new after the potential's last refit. It was 4% low on average and 11% low at worst, in the only glass with Ta, and a change between two glasses was off by 3.7% (root mean square). Only one glass had Ti, and every one with nitrogen also had Mg, Sr, Sc, Y or La. The number density is the same quantity over the known mean mass, so it has the same errors. No deposited film was compared, and nor was any gap, formation energy or coordination number.", "properties": {"density": {"bar": "met", "least_change_taken_as_resolved": "8%"}, "number density": {"bar": "met", "least_change_taken_as_resolved": "8%"}}}, "density_g_per_cm3": {"mean": 4.395, "standard_error": 0.006}, "atoms_per_nm3": {"mean": 70.402, "standard_error": 0.116}, "mean_coordination": {"mean": 5.331, "standard_error": 0.01}, "formation_energy_ev_per_atom": {"mean": -3.353, "standard_error": 0.007}, "r2scan_gap_ev": {"mean": 4.242, "standard_error": 0.053}, "hse06_gap_ev": {"mean": 5.335, "standard_error": 0.061}, "each_glass_density_g_per_cm3": [4.383, 4.376, 4.445, 4.402, 4.395, 4.381, 4.416, 4.423, 4.36, 4.411, 4.365, 4.397, 4.42, 4.411, 4.354, 4.384], "neighbours": {"Al": {"O": {"number": 4.157, "distance_angstrom": 1.788}}, "La": {"O": {"number": 7.163, "distance_angstrom": 2.576}}, "Si": {"O": {"number": 4.0, "distance_angstrom": 1.636}}}, "small_cells": {"asked": 6, "relaxed": 6, "with_hse06": 6, "whose_relaxation_ended_early": 0, "with_crystalline_order": 0}, "run_times": ["a learned potential's quench at 7 K/ps in LAMMPS, 4 melts to a run, 4 runs (399 to 401 atoms): 3,274 to 3,332 s each on 4 vCPUs (AMD EPYC).", "a learned potential's quench of 6 small cells in LAMMPS (80 atoms): 179 s on 4 vCPUs (AMD EPYC).", "r²SCAN relaxation, 6 runs (78 to 80 atoms): 21 to 106 s each on 16 vCPUs (AMD EPYC, Intel Xeon).", "r²SCAN single point, 6 runs (78 to 80 atoms): 8 to 23 s each on 16 vCPUs (Intel Xeon).", "HSE06 single point, 6 runs (78 to 80 atoms): 14 to 28 s each on 16 vCPUs (AMD EPYC, Intel Xeon)."]}